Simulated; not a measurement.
{"formula": "PuRu2SiC", "space_group": "Cmcm", "property": "magnetic ground state among collinear orders", "method": {"name": "r²SCAN", "program": "dft", "known_error": "On compounds of Ce, Yb and the actinides in our tests, it told rightly whether a magnet has a net moment or is an antiferromagnet in 29 of 41, and gave moments to 30 of 43 that have no magnetic order."}, "notes": ["The moments are spins alone, and a site's is that within a sphere whose radius is about 0.4 of its atom's shortest bond.", "The values with spin–orbit coupling rest on a further run, with no atom moved and the spins started along c. All the others leave it out. A small change in an actinide's spin doesn't show that the coupling matters little.", "A partly filled 5f shell has several states in r²SCAN, and a calculation can end in one that is up to 0.1 eV per atom above the lowest, with another gap and another ranking of the magnetic orders. In our tests, r²SCAN's volumes for metals with moments on plutonium ran from 6% too small to 10% too large.", "The moments on plutonium are the spins alone, without the orbital moment, which opposes the spin and is usually as large or larger. The real moments on plutonium, and their order, may be quite different, and in many such metals they vanish. With five 5f electrons plutonium's real moment is about 1 μB at most, and with six it is zero, so a larger spin here doesn't mean a larger real moment.", "DFT can miss strong correlation in the 5f bands of plutonium, so the real states at the Fermi level may be quite different.", "r²SCAN can give a metal moments that are too large, or that the real one lacks, and can choose the wrong order."], "caution": "Some of these results are doubtful; see the notes after them.", "structure": {"cell": {"a": 3.863, "b": 11.115, "c": 7.071}, "sites": [["Pu", "4c", 0, 0.4473, 0.25], ["Ru", "8f", 0, 0.1648, 0.0571], ["Si", "4c", 0, 0.727, 0.25], ["C", "4a", 0, 0, 0]], "relaxed_in": "r²SCAN", "starting_structure": "a calculated one from the Alexandria database"}, "values": {"magnetic_order": "antiferromagnetic", "kind_of_order_is_decided_in_this_method": false, "net_moment_μB_per_formula_unit": 0.0, "site_moments_μB": {"Pu": [4.49, -4.49]}, "with_spin_orbit": {"sizes_of_spin_moments_μB": {"Pu": 4.24}}, "without_it_on_the_same_k_points": {"sizes_of_spin_moments_μB": {"Pu": 4.49}}, "list_of_orders_from_another_structure_or_filling": [{"order": "the ground state's order (spins opposed in half of the Pu–Pu pairs at 3.73 Å, all at 3.87 Å and half at 5.87 Å)", "energy_meV_per_magnetic_atom": -29}, {"order": "spins opposed in none of the Pu–Pu pairs at 3.73 Å, all at 3.87 Å and half at 5.87 Å", "energy_meV_per_magnetic_atom": -22}, {"order": "spins opposed in half of the Pu–Pu pairs at 3.73 Å, none at 3.87 Å and none at 5.87 Å", "energy_meV_per_magnetic_atom": -22}, {"order": "spins opposed in all of the Pu–Pu pairs at 3.73 Å, none at 3.87 Å and all at 5.87 Å", "energy_meV_per_magnetic_atom": -21}, {"order": "parallel spins", "energy_meV_per_magnetic_atom": 0}]}, "ground_state": {"method": "r²SCAN", "program": "dft", "energy_above_hull_meV_per_atom": 0}, "notes_on_the_results": {"notes": ["By their coarse meshes of k-points, the list's energies can be several meV off.", "The magnetic order is undecided, since the lowest states are too close to rank with confidence. One of them has a net moment of 4.8 μB per formula unit, and the values are for another. Spins are opposed in half of the Pu–Pu pairs at 3.72 Å and in all at 3.86 Å. The spins form (111) layers 1.3 to 2.0 Å apart, two up and two down.", "This is the lowest state found from nine collinear starts. The list's distances and energies, per Pu, are from rougher runs with fewer k-points, on the structure to which parallel spins first relaxed. With the two compared states relaxed and with the full k-points, this state lies 3.4 meV per Pu below parallel spins. The list leaves out further states, from −6.7 up.", "Parallel spins gain 27 meV per Pu by a distortion that changes the crystal's symmetry, to which an opposed order led, and the comparison allows for that. Much of that gain may come from another filling of the f orbitals, and not from the atoms' moves.", "In its magnetic order, a distortion shifts atoms by up to 0.01 Å, which is averaged out in the structure that is given.", "The list is from before parallel spins gained 27 meV per Pu, so its differences hold much of that gain, and aren't couplings of the spins."]}}